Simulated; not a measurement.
{"formula": "GaAl3N4", "space_group": "P-43m", "property": "spin–orbit splittings at the band edges", "method": {"name": "r²SCAN with spin–orbit coupling", "program": "dft", "known_error": "In our tests on 11 semiconductors with no atom heavier than tellurium, r²SCAN's split-off energies were typically 5% under the measured ones (in Carrier and Wei, arXiv:cond-mat/0403409), while its gaps are usually too narrow, and its spin splittings have had only one test against measurement (Sakano et al., arXiv:1205.3005)."}, "notes": ["The bands, and so the gap, were made self-consistent with spin–orbit coupling, with no atom moved.", "The remaining notes are on the crystal's structure and ground state.", "The gap in r²SCAN is typically 20 to 30% too narrow, by our tests."], "caution": "The crystal's structure or ground state is in some doubt; see the notes after the results.", "values": {"r²SCAN_gap_without_the_coupling_eV": 4.0, "r²SCAN_gap_with_the_coupling_eV": 3.99, "valence_top_at": "Γ", "conduction_bottom_at": "Γ", "valence_spin_splitting_meV": 0, "conduction_spin_splitting_meV": 0, "conduction_spin_splitting_coefficient_α_eV_Å": "under 0.05"}, "measured": ["Measured on Al0.75Ga0.25N (alloy, wurtzite, P63mc): band gap 5.25 eV (film, 300 K, deep-UV photoluminescence).", "Measured on Al3GaN4 (alloy, P63mc): band gap 5.2 eV (film, doped, 295 K, photoluminescence)."], "structure": {"cell": {"a": 4.401}, "sites": [["Ga", "1a", 0, 0, 0], ["Al", "3c", 0, 0.5, 0.5], ["N", "4e", 0.2555, 0.2555, 0.2555]], "relaxed_in": "r²SCAN", "starting_structure": "a calculated one from the Open Quantum Materials Database"}, "ground_state": {"method": "r²SCAN", "program": "dft", "energy_above_hull_meV_per_atom": 20, "magnetic_order": "none"}, "notes_on_the_results": {"notes": ["Without the coupling, the conduction edge at Γ is a threefold level. With it, the second pair of levels there lies 11 meV higher than the first, and the third 11 meV higher. The closest fit to one threefold level has a split-off energy of 11 meV. That doesn't count as a value, since without the coupling another level lies only 78 meV beyond it, and may be among those pairs.", "Without the coupling, the valence edge isn't a threefold level that lies clear of the other bands, so it gets no split-off energy.", "Spins at the valence edge: the band's two branches lie within 1 meV of each other. At Γ the level is fourfold, or nearly, so no one linear coefficient describes it.", "Spins at the conduction edge: the band's two branches lie within 1 meV of each other. Near Γ they have no splitting that is linear in k, or one with a coefficient under 0.05 eV Å.", "The remaining notes are on the crystal's structure and ground state.", "Another structure of this formula, one from Alexandria in space group Pmn2_1, lies 18 meV per atom below the crystal."]}, "run_times": {"this_property": ["r²SCAN+SOC single point with band energies (8 atoms, 5×5×5 k-mesh, with a search for the band edges over many further k-points): 10 s on 16 vCPUs (AMD EPYC)."]}}